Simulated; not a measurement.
{"material": "amorphous Sc₀.₉Ta₀.₁O₁.₁₆N₀.₂₉ on 4H-SiC", "family": "amorphous insulators on GaN and silicon carbide", "design": {"channel": "4H-SiC", "host": "Sc", "guest": "Ta", "share": 0.1, "nitrogen": 0.2}, "what": "one cell of amorphous Sc₀.₉Ta₀.₁O₁.₁₆N₀.₂₉", "formula": "Sc38Ta4N12O49", "method": "Quenched from the melt with the learned potential PET-MAD, which also gave the vibrations, and relaxed with its cell in r²SCAN (our DFT code). The gap with vibrations is from one snapshot, so its difference from the gap at rest is noisy. A gap is at Γ. It passes over one filled level for every 20 anions, and up to as many empty ones that are spread over fewer than ten atoms. The optical permittivity is from r²SCAN in VASP.", "check_against_measurements": {"summary": "Barriers for holes were compared with 18 photoemission values from three groups, mostly of simple oxides on GaN. A change of insulator within one group's values was 0.63 eV off, against 1.03 eV for predicting no change, but among the metal oxides alone it was hardly better than predicting no change. Barriers for electrons failed the same check (1.6 eV off, no better than no change), and oxynitrides, the interface's own dipole and the other properties are unchecked.", "properties": {"barrier for holes": {"bar": "missed, with an error in a change of 0.63 eV, where 0.5 was allowed and predicting no change gives 1.03", "least_change_taken_as_resolved": "0.65 eV"}}, "failed": {"barrier for electrons": "an error in a change of 1.63 eV, against a bar of 0.50 and 1.60 for predicting no change"}}, "known_limit": "Against 12 measured cases on GaN and SiC, ten of this method's conduction edges were within about 0.8 eV, as often high as low. MgO's was about 3 eV too low, and that of an oxide of Al and Ti 1.5 eV too high. So a change in the barrier for electrons between insulators was no better than predicting none.", "caveats": ["By our own rule, a cell is partly crystallised if its cations' strongest Bragg peak is over half a perfect crystal's. Glassy ones have 0.15 to 0.4 of it, and some lie between.", "The hybrid's gaps of these glasses can miss those of real films by about 2 eV either way. Silica's is 9.9 eV against a measured 8.9 (Afanas'ev and Stesmans, 2000), and MgO's barriers on GaN are 2.3 eV for holes and 0.1 for electrons, against a measured 1.2 and 2.8 (Supardan and colleagues, 2019)."], "quench_ps": 13.8, "partly_crystallised": false, "gap_ev": {"r2scan": 3.113, "hse06": 4.021, "dielectric_dependent_pbe0": 4.513, "dielectric_dependent_pbe0_with_vibrations": 4.261}, "cations": {"Sc": {"anions_around": 5.711, "median_bond_angstrom": 2.124}, "Ta": {"anions_around": 5.5, "median_bond_angstrom": 1.987}}, "largest_force_left_ev_angstrom": 0.049, "structure_from_learned_potential": {"lattice_angstrom": [[11.025, 0.0, 0.0], [0.0, 11.025, 0.0], [0.0, 0.0, 11.025]], "sites_fractional": [["Sc", 0.9577, 0.5605, 0.7474], ["Sc", 0.2253, 0.6057, 0.816], ["O", 0.6323, 0.794, 0.2489], ["Sc", 0.9718, 1.0, 0.0286], ["O", 0.2807, 0.692, 0.6525], ["O", 0.8011, 0.5441, 0.3355], ["O", 0.5705, 0.6611, 0.0389], ["Sc", 0.9932, 0.7099, 0.0379], ["O", 0.6836, 0.8504, 0.9259], ["N", 0.3285, 0.4498, 0.3721], ["Sc", 0.7192, 0.7817, 0.0921], ["O", 0.399, 0.4921, 0.5994], ["Sc", 0.8582, 0.4944, 0.1743], ["O", 0.9612, 0.9602, 0.5761], ["Sc", 0.7062, 0.4912, 0.6821], ["Sc", 0.781, 0.3755, 0.431], ["Sc", 0.2936, 0.8859, 0.013], ["Sc", 0.2187, 0.522, 0.5316], ["O", 0.5737, 0.5983, 0.7901], ["N", 0.6385, 0.161, 0.1864], ["Sc", 0.7823, 0.2568, 0.8388], ["O", 0.291, 0.4493, 0.8836], ["Sc", 0.6655, 0.6834, 0.3931], ["O", 0.0606, 0.6442, 0.88], ["N", 0.8385, 0.4362, 0.8249], ["Sc", 0.1525, 0.9963, 0.2741], ["O", 0.6103, 0.3507, 0.3481], ["O", 0.8831, 0.3302, 0.2541], ["O", 0.4337, 0.2075, 0.9925], ["N", 0.5319, 0.7854, 0.487], ["O", 0.4071, 0.2349, 0.2266], ["Sc", 0.4574, 0.8427, 0.3264], ["O", 0.3313, 0.7438, 0.8918], ["Sc", 0.8623, 0.7996, 0.6314], ["O", 0.885, 0.855, 0.0825], ["Sc", 0.5501, 0.2164, 0.6502], ["Sc", 0.4807, 0.0721, 0.131], ["Ta", 0.44, 0.6051, 0.1469], ["O", 0.4705, 0.954, 0.989], ["O", 0.2744, 0.8582, 0.3643], ["N", 0.836, 0.123, 0.971], ["Sc", 0.2546, 0.2178, 0.0737], ["Sc", 0.3135, 0.8644, 0.7272], ["N", 0.1382, 0.6334, 0.4], ["O", 0.0538, 0.8595, 0.3367], ["O", 0.8864, 0.4707, 0.5592], ["Sc", 0.1893, 0.7401, 0.2491], ["Ta", 0.2123, 0.316, 0.7883], ["O", 0.803, 0.6545, 0.7197], ["O", 0.8187, 0.7455, 0.4672], ["O", 0.6096, 0.5492, 0.522], ["Ta", 0.2818, 0.2713, 0.348], ["Sc", 0.5603, 0.1588, 0.3668], ["O", 0.4713, 0.4516, 0.0611], ["Sc", 0.1274, 0.8197, 0.4957], ["Sc", 0.0136, 0.3276, 0.5869], ["O", 0.2696, 0.9864, 0.8568], ["O", 0.6407, 0.092, 0.5158], ["O", 0.4744, 0.015, 0.3066], ["Sc", 0.5704, 0.3328, 0.1662], ["O", 0.7287, 0.3841, 0.0749], ["N", 0.1924, 0.1281, 0.4038], ["Sc", 0.7079, 0.5139, 0.9357], ["O", 0.379, 0.7744, 0.1626], ["O", 0.4282, 0.035, 0.6545], ["O", 0.4928, 0.8237, 0.7246], ["O", 0.0172, 0.6999, 0.6029], ["O", 0.9589, 0.939, 0.8471], ["Sc", 0.5318, 0.7578, 0.887], ["Sc", 0.0452, 0.0315, 0.7195], ["Sc", 0.809, 0.1992, 0.1341], ["Sc", 0.4553, 0.3666, 0.8922], ["O", 0.1494, 0.2346, 0.9242], ["N", 0.4267, 0.2535, 0.4871], ["O", 0.2696, 0.0438, 0.1255], ["O", 0.7407, 0.9338, 0.669], ["N", 0.1118, 0.3731, 0.4392], ["O", 0.8865, 0.1584, 0.7144], ["O", 0.1299, 0.8338, 0.0898], ["O", 0.5184, 0.5722, 0.2909], ["O", 0.1349, 0.1966, 0.6683], ["Sc", 0.8235, 0.0818, 0.5657], ["Sc", 0.4839, 0.66, 0.6251], ["Sc", 0.0225, 0.2333, 0.3242], ["Sc", 0.2819, 0.1186, 0.5786], ["N", 0.1272, 0.4518, 0.6995], ["O", 0.9941, 0.0952, 0.1951], ["O", 0.8149, 0.6238, 0.045], ["O", 0.269, 0.5772, 0.16], ["N", 0.1697, 0.3053, 0.211], ["O", 0.6176, 0.3636, 0.8219], ["Sc", 0.4373, 0.0801, 0.8508], ["Sc", 0.5726, 0.929, 0.5946], ["N", 0.3724, 0.2515, 0.7529], ["O", 0.0184, 0.5856, 0.175], ["Sc", 0.765, 0.99, 0.8482], ["Ta", 0.4754, 0.4277, 0.4555], ["Sc", 0.1526, 0.4853, 0.2709], ["Sc", 0.9478, 0.6166, 0.4458], ["O", 0.1947, 0.9521, 0.6195], ["O", 0.8952, 0.2251, 0.4685], ["O", 0.6769, 0.3292, 0.5867], ["O", 0.6232, 0.1178, 0.7954]]}, "structure_after_r2scan": {"lattice_angstrom": [[10.88, -0.063, 0.25], [-0.063, 11.127, -0.122], [0.25, -0.122, 11.18]], "sites_fractional": [["Sc", 0.9592, 0.5613, 0.7509], ["Sc", 0.2334, 0.6021, 0.8139], ["O", 0.642, 0.7829, 0.2424], ["Sc", 0.9609, 0.0124, 0.0081], ["O", 0.2773, 0.6944, 0.6523], ["O", 0.8096, 0.5405, 0.3464], ["O", 0.5834, 0.6554, 0.0179], ["Sc", 0.0053, 0.7101, 0.0422], ["O", 0.6889, 0.8504, 0.919], ["N", 0.3451, 0.4505, 0.3853], ["Sc", 0.7271, 0.7823, 0.0807], ["O", 0.3885, 0.4895, 0.6171], ["Sc", 0.8663, 0.5005, 0.1817], ["O", 0.9581, 0.9584, 0.5698], ["Sc", 0.6961, 0.5001, 0.6923], ["Sc", 0.7815, 0.3759, 0.4406], ["Sc", 0.3054, 0.8793, 0.0183], ["Sc", 0.2183, 0.5221, 0.5322], ["O", 0.5595, 0.6062, 0.7693], ["N", 0.6371, 0.1804, 0.1832], ["Sc", 0.7734, 0.2616, 0.8263], ["O", 0.2816, 0.4455, 0.8857], ["Sc", 0.6673, 0.6788, 0.3901], ["O", 0.0661, 0.6458, 0.879], ["N", 0.8396, 0.4358, 0.8259], ["Sc", 0.1606, 0.9875, 0.2746], ["O", 0.6141, 0.3486, 0.3673], ["O", 0.8942, 0.3317, 0.2463], ["O", 0.4008, 0.2027, 0.9975], ["N", 0.5286, 0.7842, 0.4781], ["O", 0.4197, 0.2406, 0.2449], ["Sc", 0.4663, 0.8454, 0.3173], ["O", 0.3379, 0.74, 0.8909], ["Sc", 0.8556, 0.8003, 0.6416], ["O", 0.895, 0.8599, 0.0718], ["Sc", 0.54, 0.2052, 0.6472], ["Sc", 0.4761, 0.0873, 0.1263], ["Ta", 0.4569, 0.607, 0.1403], ["O", 0.4767, 0.9647, 0.9831], ["O", 0.279, 0.8565, 0.3615], ["N", 0.8259, 0.1322, 0.9617], ["Sc", 0.2096, 0.1882, 0.0733], ["Sc", 0.3076, 0.8651, 0.7301], ["N", 0.1374, 0.629, 0.4042], ["O", 0.0545, 0.8546, 0.3409], ["O", 0.8879, 0.4687, 0.5639], ["Sc", 0.1947, 0.7335, 0.2534], ["Ta", 0.2063, 0.3142, 0.7885], ["O", 0.8009, 0.6543, 0.7312], ["O", 0.8108, 0.7413, 0.4811], ["O", 0.6054, 0.5485, 0.5221], ["Ta", 0.2783, 0.2739, 0.3564], ["Sc", 0.5596, 0.1594, 0.3613], ["O", 0.4746, 0.4494, 0.0629], ["Sc", 0.1254, 0.8203, 0.4968], ["Sc", 0.0137, 0.3238, 0.585], ["O", 0.2638, 0.9781, 0.8691], ["O", 0.6382, 0.0912, 0.5103], ["O", 0.4861, 0.0139, 0.2941], ["Sc", 0.5637, 0.3567, 0.192], ["O", 0.7315, 0.397, 0.0893], ["N", 0.1925, 0.124, 0.4015], ["Sc", 0.7117, 0.5081, 0.9511], ["O", 0.3963, 0.774, 0.1568], ["O", 0.4224, 0.0316, 0.6553], ["O", 0.4903, 0.8265, 0.7185], ["O", 0.0132, 0.7051, 0.6071], ["O", 0.9445, 0.9486, 0.834], ["Sc", 0.5374, 0.7556, 0.8728], ["Sc", 0.0357, 0.0375, 0.7083], ["Sc", 0.7994, 0.2273, 0.1188], ["Sc", 0.4427, 0.358, 0.9062], ["O", 0.131, 0.2275, 0.9161], ["N", 0.4177, 0.2433, 0.4963], ["O", 0.2824, 0.0327, 0.1346], ["O", 0.7326, 0.9391, 0.6658], ["N", 0.1184, 0.3671, 0.4363], ["O", 0.8822, 0.164, 0.7], ["O", 0.1458, 0.8177, 0.0999], ["O", 0.5465, 0.5584, 0.2647], ["O", 0.1345, 0.198, 0.6624], ["Sc", 0.8215, 0.0782, 0.5569], ["Sc", 0.4754, 0.6632, 0.6186], ["Sc", 0.0245, 0.2309, 0.3138], ["Sc", 0.2794, 0.112, 0.5716], ["N", 0.125, 0.448, 0.6971], ["O", 0.0376, 0.1019, 0.1631], ["O", 0.8262, 0.6253, 0.0535], ["O", 0.2856, 0.5765, 0.1757], ["N", 0.1825, 0.3046, 0.212], ["O", 0.6138, 0.3803, 0.8459], ["Sc", 0.4245, 0.0814, 0.8547], ["Sc", 0.5685, 0.928, 0.5864], ["N", 0.3682, 0.2487, 0.7588], ["O", 0.0318, 0.5837, 0.175], ["Sc", 0.7482, 0.9986, 0.8433], ["Ta", 0.475, 0.4159, 0.4817], ["Sc", 0.1578, 0.4842, 0.2711], ["Sc", 0.9446, 0.616, 0.4579], ["O", 0.1904, 0.9495, 0.6236], ["O", 0.8929, 0.2246, 0.4607], ["O", 0.6645, 0.3336, 0.6004], ["O", 0.6141, 0.1285, 0.7954]]}, "run_times": ["r²SCAN and HSE06 on the channel's crystal in our DFT code (8 atoms): 8 s on 16 vCPUs (Intel Xeon).", "melt, quench and vibrations of the glass with PET-MAD, 6 runs (103 atoms): 1,211 to 1,983 s each on 4 vCPUs (AMD EPYC, Intel Xeon).", "r²SCAN relaxation of the glass in our DFT code, 6 runs (103 atoms): 178 to 1,308 s each on 16 vCPUs (Intel Xeon).", "levels of the glass in our DFT code, once with HSE06 and twice with dielectric-dependent PBE0, 6 runs (103 atoms): 316 to 611 s each on 16 vCPUs (Intel Xeon).", "melt and quench of the insulator on the channel with PET-MAD, 10 runs (277 atoms): 546 to 2,659 s each on 16 vCPUs (AMD EPYC, Intel Xeon).", "r²SCAN relaxation of the stack in our DFT code, 10 runs (373 atoms): 197 to 676 s each on 16 vCPUs (AMD EPYC, Intel Xeon)."]}